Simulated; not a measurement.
{"formula": "Ti2AlC", "space_group": "P6_3/mmc", "property": "the optical frequencies, with the atoms that move in each", "method": {"name": "lattice dynamics at Γ, starting from the crystal as relaxed in MS2", "program": "VASP 6.6.1", "run_in": "MS2", "as_run": ["VASP calculated the vibrations at Γ from displacements in MS2, for the relaxed crystal."], "in_general": "The harmonic frequencies at the zone centre of the primitive cell are calculated in the ground state's own method and magnetic order, for a metal or an insulator. They leave out the longitudinal shift, anharmonicity and the rest of the zone, so they can't show that a crystal is stable. Against 15 or more crystals' measurements, r²SCAN's and HSE06's highest frequency was typically 2 or 3% off, more if soft. Our DFT code gives the force constants, or VASP the forces on displaced atoms, from which our own scripts take them. The scripts impose the crystal's symmetry and the acoustic sum rule, and find the modes."}, "notes": ["VASP calculated the vibrations at Γ from displacements in MS2, for the relaxed crystal."], "values": {"lowest_optical_vibration_at_Γ_in_cm⁻¹": 101, "highest_vibration_at_Γ_without_the_longitudinal_shift_in_cm⁻¹": 660}, "structure": {"cell": {"a": 3.054, "c": 13.657}, "sites": [["Ti", "4f", "1/3", "2/3", 0.5839], ["Al", "2c", "1/3", "2/3", 0.25], ["C", "2a", 0, 0, 0]], "relaxed_in": "MS2", "starting_structure": "a calculated one from the Materials Project"}, "notes_on_the_results": {"notes": ["Optical vibrations at Γ in cm⁻¹, each with the element that has the largest share of its kinetic energy: 101 (×2, 89% Ti), 154 (×2, 94% Al), 156 (90% Ti), 183 (×2, 80% Al), 259 (78% Al), 273 (×2, 94% Ti), 274 (×2, 100% Ti), 326 (80% Al), 367 (100% Ti), 406 (78% Ti), 606 (90% C), 613 (90% C), 660 (×2, 89% C), 660 (×2, 89% C).", "Each element's frequency in cm⁻¹, if one of its atoms moved in every primitive cell, all in step, with the other atoms held, as a root mean square over sites and directions: Ti 275, Al 217 and C 610. That leaves out the forces between an atom and its own copies, the nearest 3.1 Å away, so an atom that moved alone could be far faster. The root mean square of all the frequencies at Γ, with the three acoustic ones as zero, is 377 cm⁻¹."]}, "run_times": {"this_calculation": ["VASP, MS2 forces in one displaced cell for Γ phonons, 8 runs (8 atoms, 1,024 k-points): 2.4 to 14 min each on 16 vCPUs (AMD EPYC), summing to 62 min."]}}